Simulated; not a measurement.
{"formula": "La8Au2Si", "space_group": "C2/m", "property": "electric field gradients and quadrupole couplings", "method": {"name": "r²SCAN", "program": "dft", "known_error": "These runs use's own PAW data, which differ from the ground state's."}, "notes": ["The gradients are for atoms at rest. Vzz is the tensor's principal value of largest size. A coupling is the size of eQVzz/h, for the isotope's tabulated quadrupole moment Q (Stone, IAEA, INDC(NDS)-0833, 2021). A site's number counts its element's sites in the structure's order.", "Spin–orbit coupling is left out, which can move the gradients at and beside Au. In our tests it moved some heavy elements' by next to nothing, and Bi's in Bi₂Se₃ by over half."], "caution": "Some of these results are doubtful; see the notes after them.", "values": {"sites": {"La1": {"Vzz_1e21_V_per_m2": -7.69, "asymmetry": 0.07, "isotope": "139La", "quadrupole_coupling_size_MHz": 38.3, "highest_NQR_line_MHz": 8.2}, "La2": {"Vzz_1e21_V_per_m2": -9.63, "asymmetry": 0.09, "isotope": "139La", "quadrupole_coupling_size_MHz": 47.9, "highest_NQR_line_MHz": 10.3}, "La3": {"Vzz_1e21_V_per_m2": -11.7, "asymmetry": 0.79, "isotope": "139La", "quadrupole_coupling_size_MHz": 58.1, "highest_NQR_line_MHz": 11.6}, "La4": {"Vzz_1e21_V_per_m2": 8.8, "asymmetry": 0.86, "isotope": "139La", "quadrupole_coupling_size_MHz": 43.8, "highest_NQR_line_MHz": 8.65}, "Au": {"Vzz_1e21_V_per_m2": 15.0, "asymmetry": 0.66, "Vzz_axis": "towards a neighbouring La", "isotope": "197Au", "quadrupole_coupling_size_MHz": 199, "highest_NQR_line_MHz": 106}, "Si": {"Vzz_1e21_V_per_m2": 2.69, "asymmetry": 0.2}}}, "structure": {"cell": {"a": 19.334, "b": 5.235, "c": 7.175, "beta": 110.25}, "sites": [["La", "4i", 0.0875, 0, 0.4637], ["La", "4i", 0.1705, 0, 1.0027], ["La", "4i", 0.2998, 0, 0.6506], ["La", "4i", 0.4831, 0, 0.2166], ["Au", "4i", 0.3308, 0, 0.2627], ["Si", "2a", 0, 0, 0]], "relaxed_in": "r²SCAN", "starting_structure": "a calculated one from the Alexandria database"}, "ground_state": {"method": "r²SCAN", "program": "dft", "energy_above_hull_meV_per_atom": null, "magnetic_order": "none"}, "notes_on_the_results": {"notes": ["By Löwdin's projections in the DFT code, Au's d orbitals hold 9.49 electrons, and dxy + dx²−y² − (dxz + dyz)/2 − dz² is +0.01, with z along the axis of Vzz. These counts move charge from anions to cations, so they compare only between sites with like neighbours, and to about 0.03 electron. A positive imbalance makes Vzz more positive, but uneven p orbitals, which aren't counted, often outweigh it.", "The gradient at Au is less sure than the known error says. Those of linear gold(I) were 11 to 38% too small, and those of square-planar gold(III) up to 1.9 mm/s off, most of all where the measured one is near zero.", "At La1, La2, La3, La4 and Si, a coarser mesh of k-points may change the gradient by up to a quarter, or by 0.04 × 10²¹ V/m² where it is small.", "Where the asymmetry is near 1, Vzz's sign and axis say little.", "The remaining notes are on the crystal's structure and ground state.", "We don't give the energy above the hull, which is in doubt."]}, "run_times": {"this_property": ["r²SCAN single point with electric field gradients (11 atoms, 576 k-points): 4.5 min on 4 vCPUs (Intel Xeon).", "r²SCAN single point with electric field gradients on a coarser k-mesh as a check (11 atoms, 315 k-points): 2.7 min on 4 vCPUs (Intel Xeon).", "r²SCAN single point (11 atoms, 315 k-points): 23 s on 16 vCPUs (AMD EPYC).", "Together these used 35 vCPU-minutes."]}}